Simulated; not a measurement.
{"formula": "Ti4CoGa3", "space_group": "Pmm2", "property": "relaxed structure and formation energy", "method": {"name": "r²SCAN", "program": "dft", "known_error": "On magnetic metals in our tests, it missed measured formation enthalpies by 0.08 eV per atom and volumes by 2% on average. Its competing phases and elements may have used any of our builds. Put on one zero, their energies agreed within 0.13 meV per atom in nine of ten, but about one magnetic run in fifty ended in another state."}, "notes": ["A learned potential took the relaxation's first steps, and DFT finished it. No distortion of lower symmetry was looked for, except any that an order of spins or orbitals brings, so the crystal may be unstable against one.", "The hull is built from a list of measured and predicted phases of these elements, in the same method. Most of those were relaxed by a learned potential and then loosely by DFT, which in a few left the potential's cell as it was.", "In our tests the cohesive energies of 22 transition metals missed by 0.4 eV per atom on average, and a compound carries its elements' errors in proportion.", "The states at the Fermi level are averaged over about 0.1 eV.", "A label such as Ti1 counts that element's sites, in the structure's order.", "The formation energy is relative to ω-Ti (lower in r²SCAN than its usual form), ferromagnetic fcc Co (lower in r²SCAN than its usual form) and α-Ga.", "Our list of phases has no other structure of this formula, so none was compared.", "r²SCAN puts the magnetic metals Cr, Fe and Co too low in energy beside many of their compounds, so one that has been made can seem unstable, most of all where that element is among its competing phases. In our tests, the formation energies of CoSb, Co₂P, Zr₂Co, HfCo₂, FeGe, FeSi and Cr₃Si lay about 0.1 to 0.2 eV per atom above measured ones, but those of Pt's alloys with Cr or Fe (CrPt₃, FePt, FePt₃ and Fe₃Pt) lay about as far below.", "r²SCAN can give a metal moments that are too large, or that the real one lacks, and can choose the wrong order."], "caution": "Some of these results are doubtful; see the notes after them.", "structure": {"cell": {"a": 3.088, "b": 4.012, "c": 9.909}, "sites": [["Ti", "1a", 0, 0, 0], ["Ti", "1b", 0, 0.5, 0.3409], ["Ti", "1c", 0.5, 0, 0.5278], ["Ti", "1d", 0.5, 0.5, 0.8227], ["Co", "1a", 0, 0, 0.7654], ["Ga", "1b", 0, 0.5, 0.605], ["Ga", "1c", 0.5, 0, 0.2548], ["Ga", "1d", 0.5, 0.5, 0.0959]], "relaxed_in": "r²SCAN", "before_relaxation": {"source": "a calculated one from the Alexandria database", "space_group": "Pmm2", "cell": {"a": 3.068, "b": 4.046, "c": 10.008}, "sites": [["Ti", "1a", 0, 0, 0], ["Ti", "1b", 0, 0.5, 0.346], ["Ti", "1c", 0.5, 0, 0.5288], ["Ti", "1d", 0.5, 0.5, 0.8269], ["Co", "1a", 0, 0, 0.7704], ["Ga", "1b", 0, 0.5, 0.6095], ["Ga", "1c", 0.5, 0, 0.2578], ["Ga", "1d", 0.5, 0.5, 0.0991]]}}, "values": {"formation_energy_eV_per_atom": -0.422, "energy_above_hull_meV_per_atom": 91, "cohesive_energy_eV_per_atom": 4.42, "band_gap_eV": 0.0, "states_at_fermi_level_per_eV_per_atom": 0.67, "unenhanced_sommerfeld_coefficient_mJ_per_K2_per_mol_of_atoms": 1.58, "density_g_per_cm3": 6.22, "volume_Å3_per_atom": 15.34, "magnetic_order": "antiferromagnetic", "kind_of_order_is_decided_in_this_method": false, "net_moment_μB_per_formula_unit": 0.0, "dimensions_of_bonding": 3, "is_polar": true, "nearest_neighbours_Å": {"Ti–Co": 2.32, "Ga–Ga": 2.55, "Co–Ga": 2.56, "Ti–Ga": 2.62}, "neighbours": {"Ti1": "1 Co at 2.32 Å, 6 Ga (4 at 2.70 and 2 at 2.96 Å) and 6 Ti (4 at 3.08 and 2 at 3.09 Å)", "Ti2": "7 Ga (1 at 2.62, 4 at 2.67 and 2 at 2.88 Å) and 6 Ti (2 at 3.09 and 4 at 3.14 Å)", "Ti3": "5 Ga (4 at 2.64 and 1 at 2.70 Å), 2 Co at 2.82 Å and 6 Ti (2 at 3.09 and 4 at 3.14 Å)", "Ti4": "4 Co at 2.59 Å, 3 Ga (2 at 2.65 and 1 at 2.71 Å) and 6 Ti (4 at 3.08 and 2 at 3.09 Å)", "Co": "7 Ti (1 at 2.32, 4 at 2.59 and 2 at 2.82 Å) and 2 Ga at 2.56 Å", "Ga1": "2 Co at 2.56 Å, 7 Ti (1 at 2.62, 4 at 2.64 and 2 at 2.65 Å) and 2 Ga at 3.09 Å", "Ga2 and Ga3": "4 Ga (2 at 2.55 and 2 at 3.09 Å) and 7 Ti at 2.67 to 2.96 Å"}, "shortest_distances_of_other_pairs_Å": {"Co–Co": 3.09}, "lowest_mixture_of_other_formulas": [{"formula": "Ti5Ga3", "space_group": "I4/mcm", "share_of_atoms": 0.5, "formation_energy_eV_per_atom": -0.507, "structure_is_from": "the Materials Project"}, {"formula": "TiGa", "space_group": "P4/mmm", "share_of_atoms": 0.25, "formation_energy_eV_per_atom": -0.527, "structure_is_from": "the Materials Project"}, {"formula": "Co2TiGa", "space_group": "Fm-3m", "share_of_atoms": 0.25, "formation_energy_eV_per_atom": -0.509, "structure_is_from": "the Materials Project"}], "energy_above_that_mixture_meV_per_atom": 91}, "notes_on_the_results": {"notes": ["The magnetic order is undecided, since the lowest states are too close to rank with confidence."]}, "run_times": {"relaxation_and_ground_state": ["The learned potential PET-OMat, first guess at the structure, which DFT may not use (8 atoms): 7 s on 4 vCPUs (AMD EPYC).", "r²SCAN single point, 9 runs (8 atoms): from 21 s (360 k-points, light settings) to 64 s (440 k-points, spin-polarised, light settings) on 4 vCPUs (Intel Xeon), summing to 6.8 min.", "r²SCAN single point, 14 runs (spin-polarised): from 25 s (16 atoms, 180 k-points, light settings) to 2.6 min (32 atoms, 90 k-points, light settings) on 16 vCPUs (Intel Xeon), summing to 14 min.", "r²SCAN relaxation, 2 runs (spin-polarised, 5 steps): 28 s (8 atoms, 324 k-points) and 90 s (16 atoms, 162 k-points) on 16 vCPUs (Intel Xeon).", "r²SCAN single point with band energies (16 atoms, 360 k-points, bands at 192 k-points, spin-polarised): 1.7 min on 16 vCPUs (Intel Xeon).", "Together these used 5.1 vCPU-hours."]}}